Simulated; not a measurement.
{"formula": "BeHI", "space_group": "Cmc2_1", "property": "spin–orbit splittings at the band edges", "method": {"name": "r²SCAN with spin–orbit coupling", "program": "dft", "known_error": "In our tests on 11 semiconductors with no atom heavier than tellurium, r²SCAN's split-off energies were typically 5% under the measured ones (in Carrier and Wei, arXiv:cond-mat/0403409), while its gaps are usually too narrow, and its spin splittings have had only one test against measurement (Sakano et al., arXiv:1205.3005)."}, "notes": ["The bands, and so the gap, were made self-consistent with spin–orbit coupling, with no atom moved.", "Coordinates of k are in the reciprocal axes of the conventional cell.", "The remaining notes are on the crystal's structure and ground state.", "The gap in r²SCAN+rVV10 is typically 20 to 30% too narrow, by our tests."], "structure": {"cell": {"a": 3.854, "b": 14.629, "c": 4.241}, "sites": [["Be", "4a", 0, 0.0489, 0], ["H", "4a", 0, 0.0352, 0.3334], ["I", "4a", 0, 0.3576, 0.3825]], "relaxed_in": "r²SCAN+rVV10", "starting_structure": "a guess, made by putting other elements into another crystal's structure, and relaxing or resizing it with learned potentials"}, "values": {"r²SCAN_gap_without_the_coupling_eV": 4.37, "r²SCAN_gap_with_the_coupling_eV": 4.27, "valence_top_at": "near k = (0.42, 0, 0)", "conduction_bottom_at": "near k = (0, 0.92, 0.04)", "valence_spin_splitting_meV": 39, "conduction_spin_splitting_meV": 6, "conduction_spin_splitting_coefficient_α_eV_Å": 0.21}, "ground_state": {"method": "r²SCAN+rVV10", "program": "dft", "energy_above_hull_meV_per_atom": 0, "magnetic_order": "none"}, "notes_on_the_results": {"notes": ["Without the coupling, neither edge is a threefold level that lies clear of the other bands, so no split-off energy is given.", "Spins at the valence edge: the band's two branches lie 39 meV apart, with their spins along [0 1 0]. The edge is a valley away from the k-points at which time reversal makes them meet, so it has no linear coefficient. Of such points the band comes nearest to the edge at the zone-boundary point k = (0.5, 0.5, 0), 48 meV lower, near which its branches part by 2αk, with α of 0.16 eV Å roughly along [1 0 0] and next to nothing across it.", "Spins at the conduction edge: the band's two branches lie 6.3 meV apart. The edge lies 0.071 Å⁻¹ from the zone-boundary point k = (0, 1, 0), where time reversal makes them meet, and 2.8 meV lower than the band there. Near that point they part by 2αk, with a linear coefficient α of 0.21 eV Å along [1 0 0], 0.10 along [0 1 0], and next to nothing at right angles to both. The edge was found in a direction in which α is under 0.05 eV Å. The spins circle round the point at right angles to k, in Rashba's pattern. Their component along any one axis makes up at most 83% of their squared length, with each direction of k weighted by its splitting squared. Rashba's pattern makes up 88% of the spins' squared length, with the same weights."]}, "run_times": {"this_property": ["r²SCAN single point, 2 runs (6 atoms): 4 s (72 k-points) and 7 s (336 k-points) on 4 vCPUs (AMD EPYC).", "r²SCAN single point with band energies, 5 runs (6 atoms, 72 k-points): from 5 s (bands at 7 k-points) to 10 s (bands at 119 k-points) on 4 vCPUs, summing to 33 s.", "r²SCAN+SOC single point with band energies (6 atoms, 72 k-points, with a search for the band edges over many further k-points): 13 s on 16 vCPUs (Intel Xeon).", "Together these used 6.4 vCPU-minutes."]}}